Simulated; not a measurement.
{"formula": "Np2PH2Se", "space_group": "P-3m1", "property": "band gap", "method": {"name": "HSE06, without phonons or spin–orbit coupling", "program": "The DFT code, with its own PAW data", "known_error": "We have no test on such magnets, and in our tests on four magnetic dioxides of actinides HSE06 missed the measured gap by 0.3 eV on average."}, "notes": ["HSE06 with spin–orbit coupling isn't set up here for magnets.", "Spin–orbit coupling, which is left out, splits a partly filled f shell, and may change this gap markedly.", "The remaining notes are on the crystal's structure and ground state.", "A partly filled 5f shell has several states in r²SCAN, and a calculation can end in one that is up to 0.1 eV per atom above the lowest, with another gap and another ranking of the magnetic orders. In our tests, r²SCAN's volumes for metals with moments on uranium, plutonium or americium ran from 6% too small to 15% too large.", "The ground state's moments on neptunium are the spins alone, without the orbital moments that spin–orbit coupling brings. The real moments on neptunium, and their order, may be quite different, and in many such metals they vanish.", "DFT can miss strong correlation in the 5f bands of neptunium, so the real states at the Fermi level may be quite different.", "r²SCAN can give a metal moments that are too large, or that the real one lacks, and can choose the wrong order."], "structure": {"cell": {"a": 3.929, "c": 7.512}, "sites": [["Np", "2d", "1/3", "2/3", 0.2324], ["P", "1a", 0, 0, 0], ["H", "2d", "1/3", "2/3", 0.7584], ["Se", "1b", 0, 0, 0.5]], "relaxed_in": "r²SCAN", "starting_structure": "a calculated one from the Alexandria database"}, "values": {"band_gap_eV": 0.75, "gap_type": null, "least_direct_gap_eV": null, "band_gap_with_spin_orbit_eV": null}, "ground_state": {"method": "r²SCAN", "program": "dft", "energy_above_hull_meV_per_atom": null, "band_gap_eV": 0.0, "band_gap_with_spin_orbit_eV": 0.0, "magnetic_order": "ferromagnetic"}, "notes_on_the_results": {"notes": ["By itself the majority spin has a gap of 0.75 eV, and the minority spin one of 2.06.", "The band edges were sought over the whole zone, but the least direct gap wasn't.", "HSE06's state is the lowest that the DFT code found in a search among other orbitals, spin states and valences, in the ground state's cell and magnetic order.", "It lies 92 meV per atom below the state that HSE06 reaches without a search, which has no gap.", "Atoms of Np whose moments are alike in size in r²SCAN, at about 3.03 μB, have from 2.93 to 3.40 μB in it.", "Its electrons have less symmetry than the structure, which wasn't relaxed in that state.", "A distortion would probably widen the gap.", "The search can miss a lower state, and doesn't try orders of the charges or orbitals that need a larger cell.", "The gap is from a k-mesh of 196 points, and changes by under 1% on one of 600.", "The structure was relaxed as a metal's, since r²SCAN leaves it no gap."]}, "run_times": {"this_property": ["HSE06 single point (6 atoms, 196 k-points, spin-polarised): 30 s on 16 vCPUs (Intel Xeon).", "HSE06 search for a lower state of the electrons (6 atoms, 196 k-points, spin-polarised): 7.8 min on 16 vCPUs (Intel Xeon).", "HSE06 single point with a search for the band edges (6 atoms, 196 k-points, spin-polarised): 46 s on 16 vCPUs (Intel Xeon).", "HSE06 single point with a search for the band edges, on a denser k-mesh (6 atoms, 600 k-points, spin-polarised): 2.8 min on 16 vCPUs (Intel Xeon).", "Together these used 3.2 vCPU-hours."]}}